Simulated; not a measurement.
{"material": "amorphous Hf₀.₆Ga₀.₄O₁.₁N₀.₄₇ on InAs", "family": "amorphous insulators on silicon, germanium and other cubic channels", "design": {"channel": "InAs", "host": "Hf", "guest": "Ga", "share": 0.4, "nitrogen": 0.3}, "what": "one periodic stack of amorphous Hf₀.₆Ga₀.₄O₁.₁N₀.₄₇ and InAs(001), with two interfaces", "formula": "Ga26Hf39In48As40N34O78", "method": "A stack is periodic, with two abrupt interfaces on InAs(001), and has no native oxide, interlayer, hydrogen or fixed charge. Both of the channel's faces end in In. The insulator has just enough extra anions to take the electrons of the faces' cut bonds. The insulator was melted and quenched between the faces by the learned potential PET-MAD, with every mass set to 25 u, under restraints that keep the channel whole, its back bonds free of anions, the anions apart and the film unpolarised. Then r²SCAN relaxed it for up to about eight steps at one k-point, with the channel's inner planes held, and lined up the two sides by the potentials at their atoms. The insulator's edges are medians over 6 cells of the glass alone, which PET-MAD quenched and r²SCAN relaxed. They are from PBE0 with 1/ε∞ of exact exchange, in one snapshot of PET-MAD's zero-point and 300 K vibrations. The channel's edges are HSE06's at r²SCAN's lattice, with the valence edge raised as spin–orbit coupling raises r²SCAN's. The code is our DFT code, but for the channel's lattice and spin–orbit shift and the glass's ε∞, which are VASP's.", "check_against_measurements": {"summary": "This method failed its check, against internal photoemission from one group on 12 channels and photoemission from seven groups on silicon. Between channels, a change in the insulator's conduction edge over the channel's valence edge was 0.68 eV off (root mean square), where 0.5 was allowed and predicting no change gives 0.70. A change of insulator was 0.69 eV off for electrons, against 0.64, and 0.87 for holes, against 0.92. Without silica, both were about twice as far off as predicting no change. Against internal photoemission, the conduction edges of insulators other than silica lay 0.5 eV too low on silicon, on average, and 0.5 eV too high on germanium. Barriers for holes were 0.7 eV too high on average, and Al₂O₃'s and HfO₂'s on silicon 0.9 to 2.3 eV too high. Nine of the alloy channels weren't compared, SiGe among them. The channel's gap, which the barrier for electrons subtracts, is unchecked, as are the density, the permittivity and the bonds.", "properties": {}}, "caveats": ["The potential feels no long-range field, and it sets where the ions near the interface end up, and so the interface's dipole. Melting eight pairs again in r²SCAN moved their mean barriers by up to 0.7 eV, and the standard errors leave that out.", "A stack has a gap if r²SCAN gives it over 0.3 eV at its one k-point. The others are averaged in, and the mean is unsound if they are the majority.", "By our own rule, a cell is partly crystallised if its cations' strongest Bragg peak is over half a perfect crystal's. Glassy ones have 0.15 to 0.4 of it, and some lie between.", "The hybrid's gaps of these glasses can miss those of real films by about 2 eV either way. Silica's is 9.9 eV against a measured 8.9 (Afanas'ev and Stesmans, 2000)."], "this_stack": {"electron_barrier_ev": 2.603, "hole_barrier_ev": 1.471, "r2scan_gap_at_one_k_point_ev": 1.217}, "mean_of_all_stacks": {"electron_barrier_ev": 2.552, "hole_barrier_ev": 1.527, "percent_with_a_gap": 90.0}, "partly_crystallised": false, "strongest_bragg_peak_of_the_cations": 0.196, "mean_atom_of_the_channel_faces": {"bonds_to_insulator_anions": 2.062, "bonds_to_insulator_cations": 0.375, "bonds_along_the_face": 0.0, "share_with_under_four_bonds": 0.125}, "largest_force_left_ev_angstrom": 0.033, "quench_ps": 13.8, "structure_from_learned_potential": {"lattice_angstrom": [[12.219, 0.0, 0.0], [0.0, 12.219, 0.0], [0.0, 0.0, 33.321]], "sites_fractional": [["In", 0.0143, 0.0222, 0.4585], ["In", 0.2317, 0.2716, 0.4719], ["In", 0.0456, 0.5496, 0.4702], ["In", 0.2347, 0.7791, 0.4702], ["In", 0.5107, 0.0273, 0.4538], ["In", 0.7455, 0.2542, 0.4571], ["In", 0.4543, 0.4997, 0.4541], ["In", 0.7419, 0.733, 0.4481], ["As", 0.1192, 0.388, 0.4196], ["As", 0.3668, 0.1457, 0.4153], ["As", 0.123, 0.8822, 0.4142], ["As", 0.3576, 0.6494, 0.4117], ["As", 0.6193, 0.3915, 0.417], ["As", 0.8796, 0.1364, 0.4126], ["As", 0.6239, 0.8805, 0.4122], ["As", 0.8964, 0.6249, 0.4137], ["In", 0.0074, 0.2596, 0.3675], ["In", 0.2549, 0.0063, 0.3684], ["In", 0.0054, 0.7553, 0.3659], ["In", 0.2505, 0.5026, 0.3682], ["In", 0.5021, 0.2535, 0.3677], ["In", 0.7553, 0.0051, 0.3666], ["In", 0.4977, 0.7485, 0.3657], ["In", 0.7559, 0.5046, 0.3679], ["As", 0.125, 0.125, 0.3209], ["As", 0.375, 0.375, 0.3209], ["As", 0.125, 0.625, 0.3209], ["As", 0.375, 0.875, 0.3209], ["As", 0.625, 0.125, 0.3209], ["As", 0.875, 0.375, 0.3209], ["As", 0.625, 0.625, 0.3209], ["As", 0.875, 0.875, 0.3209], ["In", 0.0, 0.0, 0.275], ["In", 0.25, 0.25, 0.275], ["In", 0.0, 0.5, 0.275], ["In", 0.25, 0.75, 0.275], ["In", 0.5, 0.0, 0.275], ["In", 0.75, 0.25, 0.275], ["In", 0.5, 0.5, 0.275], ["In", 0.75, 0.75, 0.275], ["As", 0.125, 0.375, 0.2292], ["As", 0.375, 0.125, 0.2292], ["As", 0.125, 0.875, 0.2292], ["As", 0.375, 0.625, 0.2292], ["As", 0.625, 0.375, 0.2292], ["As", 0.875, 0.125, 0.2292], ["As", 0.625, 0.875, 0.2292], ["As", 0.875, 0.625, 0.2292], ["In", 0.0, 0.25, 0.1834], ["In", 0.25, 0.0, 0.1834], ["In", 0.0, 0.75, 0.1834], ["In", 0.25, 0.5, 0.1834], ["In", 0.5, 0.25, 0.1834], ["In", 0.75, 0.0, 0.1834], ["In", 0.5, 0.75, 0.1834], ["In", 0.75, 0.5, 0.1834], ["As", 0.125, 0.125, 0.1375], ["As", 0.375, 0.375, 0.1375], ["As", 0.125, 0.625, 0.1375], ["As", 0.375, 0.875, 0.1375], ["As", 0.625, 0.125, 0.1375], ["As", 0.875, 0.375, 0.1375], ["As", 0.625, 0.625, 0.1375], ["As", 0.875, 0.875, 0.1375], ["In", 0.9961, 0.0038, 0.0944], ["In", 0.2486, 0.256, 0.0902], ["In", 0.0014, 0.5031, 0.09], ["In", 0.254, 0.7458, 0.0917], ["In", 0.5028, 0.9958, 0.0917], ["In", 0.7493, 0.2528, 0.092], ["In", 0.4922, 0.5099, 0.0904], ["In", 0.7443, 0.7531, 0.0878], ["As", 0.129, 0.3845, 0.0415], ["As", 0.3873, 0.1317, 0.0461], ["As", 0.1196, 0.8761, 0.0507], ["As", 0.3659, 0.626, 0.0403], ["As", 0.6313, 0.3914, 0.0461], ["As", 0.8716, 0.1193, 0.0478], ["As", 0.6073, 0.8697, 0.0392], ["As", 0.8849, 0.6372, 0.0394], ["In", 0.9913, 0.2523, 0.0055], ["In", 0.2534, 0.9942, 0.0099], ["In", 0.0216, 0.7634, 0.993], ["In", 0.2354, 0.5175, 0.9866], ["In", 0.5488, 0.2286, 0.0053], ["In", 0.7317, 0.0101, 0.0003], ["In", 0.4591, 0.7648, 0.9873], ["In", 0.7792, 0.4876, 0.9983], ["Ga", 0.4142, 0.2074, 0.7335], ["N", 0.1852, 0.6255, 0.4931], ["O", 0.0979, 0.1858, 0.637], ["Hf", 0.131, 0.1279, 0.6939], ["O", 0.5316, 0.042, 0.6594], ["N", 0.9257, 0.3377, 0.7549], ["O", 0.6633, 0.6396, 0.5808], ["O", 0.2739, 0.5715, 0.6464], ["O", 0.2962, 0.2737, 0.8995], ["O", 0.9232, 0.3421, 0.6014], ["O", 0.7241, 0.6224, 0.743], ["O", 0.9633, 0.7164, 0.5359], ["Hf", 0.9165, 0.868, 0.7968], ["O", 0.491, 0.8523, 0.7079], ["N", 0.526, 0.4592, 0.875], ["O", 0.0383, 0.5463, 0.6253], ["O", 0.5244, 0.3215, 0.5286], ["O", 0.8625, 0.3478, 0.9723], ["Hf", 0.7338, 0.6082, 0.8078], ["O", 0.8358, 0.4961, 0.7845], ["Hf", 0.6415, 0.2551, 0.6976], ["Ga", 0.6277, 0.2139, 0.7839], ["O", 0.8131, 0.9498, 0.8416], ["O", 0.4029, 0.7052, 0.5702], ["N", 0.558, 0.849, 0.5305], ["O", 0.5044, 0.6401, 0.7209], ["Ga", 0.1845, 0.2086, 0.9284], ["O", 0.6996, 0.5642, 0.9487], ["O", 0.0664, 0.6361, 0.8697], ["Hf", 0.7785, 0.812, 0.6286], ["Ga", 0.3281, 0.9896, 0.93], ["Hf", 0.5177, 0.4745, 0.743], ["O", 0.3315, 0.4305, 0.4929], ["O", 0.2687, 0.1657, 0.7306], ["Ga", 0.9398, 0.8705, 0.5423], ["Ga", 0.0728, 0.5752, 0.9192], ["O", 0.1454, 0.4631, 0.7793], ["N", 0.7073, 0.6585, 0.5012], ["Hf", 0.5055, 0.8861, 0.6443], ["Hf", 0.8162, 0.488, 0.7217], ["O", 0.3813, 0.4445, 0.7047], ["Ga", 0.7259, 0.016, 0.7615], ["Hf", 0.8493, 0.1178, 0.5415], ["N", 0.8221, 0.2802, 0.8923], ["Hf", 0.5449, 0.0437, 0.8531], ["Hf", 0.3008, 0.5848, 0.5336], ["Ga", 0.6266, 0.6014, 0.6341], ["N", 0.3761, 0.4753, 0.9503], ["N", 0.9192, 0.178, 0.8152], ["N", 0.2227, 0.0771, 0.955], ["O", 0.6723, 0.6683, 0.8645], ["N", 0.2717, 0.508, 0.855], ["O", 0.856, 0.7477, 0.9046], ["Hf", 0.9737, 0.356, 0.9147], ["Hf", 0.3707, 0.439, 0.6424], ["O", 0.8959, 0.9273, 0.6418], ["N", 0.291, 0.8896, 0.5146], ["Ga", 0.1647, 0.4042, 0.8304], ["O", 0.0323, 0.9455, 0.8262], ["O", 0.4686, 0.9182, 0.8109], ["Hf", 0.8861, 0.234, 0.644], ["O", 0.4442, 0.7091, 0.849], ["N", 0.7305, 0.1666, 0.7377], ["N", 0.0944, 0.9688, 0.675], ["N", 0.0326, 0.2101, 0.9446], ["N", 0.7232, 0.2007, 0.6465], ["O", 0.1959, 0.6651, 0.5782], ["O", 0.6295, 0.1412, 0.4786], ["O", 0.975, 0.5476, 0.7117], ["O", 0.2505, 0.7879, 0.8848], ["O", 0.9597, 0.1602, 0.6916], ["Ga", 0.3069, 0.698, 0.6141], ["Hf", 0.0427, 0.0413, 0.922], ["O", 0.1599, 0.0996, 0.4805], ["N", 0.2505, 0.0243, 0.8109], ["O", 0.5162, 0.6848, 0.9328], ["Ga", 0.3816, 0.3515, 0.5385], ["O", 0.6656, 0.4117, 0.7148], ["N", 0.9191, 0.9932, 0.5103], ["O", 0.7545, 0.5538, 0.6614], ["O", 0.6592, 0.9345, 0.6149], ["N", 0.2243, 0.6478, 0.7254], ["O", 0.5162, 0.1644, 0.5933], ["N", 0.6201, 0.7519, 0.6511], ["Ga", 0.9264, 0.3766, 0.5446], ["N", 0.6937, 0.0797, 0.5573], ["O", 0.6405, 0.1642, 0.8801], ["Hf", 0.5525, 0.1652, 0.5331], ["O", 0.8854, 0.0408, 0.9017], ["Ga", 0.5559, 0.7522, 0.8839], ["O", 0.8734, 0.6771, 0.6069], ["O", 0.7751, 0.4844, 0.8564], ["Hf", 0.6572, 0.3398, 0.8745], ["Ga", 0.6682, 0.9253, 0.5554], ["O", 0.7926, 0.9098, 0.9578], ["N", 0.6718, 0.1533, 0.9739], ["N", 0.2857, 0.2309, 0.5346], ["N", 0.327, 0.8687, 0.9661], ["N", 0.1346, 0.4314, 0.9294], ["O", 0.0684, 0.3164, 0.5462], ["Hf", 0.4078, 0.1412, 0.6375], ["O", 0.443, 0.0577, 0.746], ["Hf", 0.9722, 0.848, 0.6945], ["O", 0.6316, 0.3607, 0.9358], ["O", 0.4226, 0.9462, 0.5963], ["N", 0.1353, 0.1072, 0.8788], ["Hf", 0.8802, 0.4944, 0.6272], ["Ga", 0.2829, 0.4311, 0.9075], ["N", 0.1394, 0.6631, 0.9609], ["N", 0.2738, 0.8773, 0.7333], ["Hf", 0.0423, 0.7097, 0.5934], ["Ga", 0.7514, 0.2562, 0.9456], ["Hf", 0.0832, 0.0946, 0.8181], ["Hf", 0.3039, 0.1577, 0.8518], ["Hf", 0.4397, 0.5495, 0.8342], ["Hf", 0.0351, 0.0078, 0.6161], ["O", 0.8117, 0.4828, 0.5728], ["O", 0.9184, 0.1166, 0.5953], ["N", 0.662, 0.0771, 0.8089], ["Ga", 0.2634, 0.4997, 0.7421], ["O", 0.201, 0.2578, 0.8206], ["Ga", 0.2947, 0.0208, 0.7574], ["Hf", 0.2602, 0.0547, 0.5234], ["Hf", 0.6544, 0.7498, 0.7138], ["O", 0.0572, 0.7388, 0.6598], ["O", 0.3798, 0.4987, 0.779], ["O", 0.435, 0.0669, 0.5123], ["N", 0.5227, 0.295, 0.7546], ["N", 0.3377, 0.8005, 0.6536], ["Ga", 0.2048, 0.7932, 0.9382], ["N", 0.0213, 0.8089, 0.7507], ["O", 0.9305, 0.506, 0.5141], ["Ga", 0.2031, 0.6613, 0.8531], ["Hf", 0.8215, 0.6262, 0.5445], ["O", 0.0721, 0.1159, 0.7541], ["Ga", 0.1666, 0.772, 0.7581], ["O", 0.7151, 0.3033, 0.8176], ["O", 0.8758, 0.9876, 0.7555], ["O", 0.0744, 0.8847, 0.9443], ["O", 0.5133, 0.5037, 0.6348], ["O", 0.0166, 0.3832, 0.853], ["N", 0.3825, 0.0034, 0.8799], ["Hf", 0.8008, 0.1198, 0.8534], ["Hf", 0.788, 0.891, 0.9001], ["O", 0.2339, 0.7541, 0.8089], ["Hf", 0.9086, 0.1682, 0.7506], ["O", 0.8691, 0.3799, 0.6738], ["Hf", 0.3681, 0.7353, 0.7103], ["Hf", 0.1147, 0.5843, 0.679], ["Hf", 0.5704, 0.6846, 0.5345], ["O", 0.8138, 0.7862, 0.6895], ["Hf", 0.7938, 0.6012, 0.9021], ["Ga", 0.0442, 0.4207, 0.7405], ["O", 0.8416, 0.2664, 0.5153], ["Ga", 0.6499, 0.0958, 0.6166], ["O", 0.9257, 0.5183, 0.9243], ["O", 0.5775, 0.5398, 0.7956], ["O", 0.4503, 0.6046, 0.5054], ["O", 0.7952, 0.8414, 0.5639], ["Hf", 0.531, 0.507, 0.9326], ["Ga", 0.5205, 0.9323, 0.7576], ["Ga", 0.2413, 0.9124, 0.6764], ["O", 0.8351, 0.7308, 0.8093], ["O", 0.6168, 0.8945, 0.8869], ["O", 0.3105, 0.2825, 0.6227], ["O", 0.1567, 0.4296, 0.7024], ["N", 0.0483, 0.8724, 0.5833], ["Ga", 0.4119, 0.8685, 0.5482], ["O", 0.4734, 0.2399, 0.6792], ["O", 0.3353, 0.4606, 0.5749], ["Hf", 0.8784, 0.3585, 0.8178], ["N", 0.6627, 0.8827, 0.7503], ["Hf", 0.323, 0.8854, 0.8379], ["Hf", 0.1703, 0.2436, 0.5826], ["O", 0.161, 0.079, 0.5731], ["O", 0.2863, 0.0557, 0.6628], ["O", 0.4561, 0.172, 0.8335]]}, "structure_after_r2scan": {"lattice_angstrom": [[12.219, 0.0, 0.0], [0.0, 12.219, 0.0], [0.0, 0.0, 33.321]], "sites_fractional": [["In", 0.0089, 0.0068, 0.4579], ["In", 0.1846, 0.2743, 0.4856], ["In", 0.0363, 0.5452, 0.47], ["In", 0.2336, 0.7652, 0.4711], ["In", 0.5029, 0.0274, 0.4507], ["In", 0.7427, 0.2447, 0.4577], ["In", 0.4437, 0.4767, 0.4554], ["In", 0.7361, 0.729, 0.4515], ["As", 0.1138, 0.3812, 0.4208], ["As", 0.3587, 0.1484, 0.4152], ["As", 0.1269, 0.8747, 0.414], ["As", 0.3588, 0.6388, 0.4136], ["As", 0.6166, 0.3831, 0.4177], ["As", 0.8777, 0.1293, 0.4128], ["As", 0.6197, 0.8751, 0.4135], ["As", 0.8915, 0.6261, 0.4143], ["In", 0.0045, 0.2559, 0.3683], ["In", 0.2563, 0.0063, 0.3688], ["In", 0.0036, 0.7537, 0.3663], ["In", 0.2465, 0.4982, 0.3695], ["In", 0.4985, 0.248, 0.3679], ["In", 0.7512, 0.0002, 0.3674], ["In", 0.4945, 0.7441, 0.3666], ["In", 0.7528, 0.5023, 0.369], ["As", 0.125, 0.125, 0.3209], ["As", 0.375, 0.375, 0.3209], ["As", 0.125, 0.625, 0.3209], ["As", 0.375, 0.875, 0.3209], ["As", 0.625, 0.125, 0.3209], ["As", 0.875, 0.375, 0.3209], ["As", 0.625, 0.625, 0.3209], ["As", 0.875, 0.875, 0.3209], ["In", 0.0, 0.0, 0.275], ["In", 0.25, 0.25, 0.275], ["In", 0.0, 0.5, 0.275], ["In", 0.25, 0.75, 0.275], ["In", 0.5, 0.0, 0.275], ["In", 0.75, 0.25, 0.275], ["In", 0.5, 0.5, 0.275], ["In", 0.75, 0.75, 0.275], ["As", 0.125, 0.375, 0.2292], ["As", 0.375, 0.125, 0.2292], ["As", 0.125, 0.875, 0.2292], ["As", 0.375, 0.625, 0.2292], ["As", 0.625, 0.375, 0.2292], ["As", 0.875, 0.125, 0.2292], ["As", 0.625, 0.875, 0.2292], ["As", 0.875, 0.625, 0.2292], ["In", 0.0, 0.25, 0.1834], ["In", 0.25, 0.0, 0.1834], ["In", 0.0, 0.75, 0.1834], ["In", 0.25, 0.5, 0.1834], ["In", 0.5, 0.25, 0.1834], ["In", 0.75, 0.0, 0.1834], ["In", 0.5, 0.75, 0.1834], ["In", 0.75, 0.5, 0.1834], ["As", 0.125, 0.125, 0.1375], ["As", 0.375, 0.375, 0.1375], ["As", 0.125, 0.625, 0.1375], ["As", 0.375, 0.875, 0.1375], ["As", 0.625, 0.125, 0.1375], ["As", 0.875, 0.375, 0.1375], ["As", 0.625, 0.625, 0.1375], ["As", 0.875, 0.875, 0.1375], ["In", 0.9997, 0.9999, 0.0939], ["In", 0.251, 0.2519, 0.0896], ["In", 0.0019, 0.5012, 0.0891], ["In", 0.255, 0.7436, 0.0907], ["In", 0.5034, 0.9943, 0.0906], ["In", 0.7509, 0.2494, 0.0914], ["In", 0.495, 0.5061, 0.0896], ["In", 0.7447, 0.7502, 0.087], ["As", 0.1253, 0.3754, 0.0416], ["As", 0.3836, 0.1245, 0.0441], ["As", 0.1124, 0.8641, 0.0497], ["As", 0.3619, 0.6146, 0.0401], ["As", 0.6283, 0.3809, 0.0448], ["As", 0.8692, 0.1105, 0.0478], ["As", 0.6026, 0.859, 0.0391], ["As", 0.8799, 0.6284, 0.0383], ["In", 0.9886, 0.2414, 0.0044], ["In", 0.2505, 0.9789, 0.0097], ["In", 0.0102, 0.7529, 0.9903], ["In", 0.2285, 0.5023, 0.9854], ["In", 0.5463, 0.219, 0.002], ["In", 0.7319, 0.9955, 0.0005], ["In", 0.4542, 0.7479, 0.9859], ["In", 0.7771, 0.4735, 0.9968], ["Ga", 0.4096, 0.1809, 0.7311], ["N", 0.1817, 0.6105, 0.493], ["O", 0.0869, 0.1598, 0.638], ["Hf", 0.1242, 0.1004, 0.6946], ["O", 0.529, 0.0209, 0.6582], ["N", 0.9178, 0.3122, 0.753], ["O", 0.6593, 0.6052, 0.5795], ["O", 0.2722, 0.5476, 0.647], ["O", 0.29, 0.2536, 0.8987], ["O", 0.9512, 0.3161, 0.5995], ["O", 0.7186, 0.5947, 0.7419], ["O", 0.9571, 0.6897, 0.5351], ["Hf", 0.9103, 0.8417, 0.797], ["O", 0.488, 0.8287, 0.7062], ["N", 0.5197, 0.4376, 0.8744], ["O", 0.0389, 0.5236, 0.6244], ["O", 0.5172, 0.3049, 0.527], ["O", 0.8582, 0.3326, 0.9717], ["Hf", 0.7285, 0.5822, 0.8064], ["O", 0.8312, 0.4707, 0.7836], ["Hf", 0.6367, 0.2267, 0.6948], ["Ga", 0.6236, 0.1868, 0.782], ["O", 0.8084, 0.9243, 0.8427], ["O", 0.3959, 0.6848, 0.5694], ["N", 0.5511, 0.8256, 0.533], ["O", 0.4997, 0.6154, 0.7201], ["Ga", 0.1793, 0.1885, 0.9277], ["O", 0.6944, 0.5441, 0.9474], ["O", 0.0616, 0.6194, 0.8697], ["Hf", 0.7739, 0.7862, 0.6278], ["Ga", 0.322, 0.9703, 0.9293], ["Hf", 0.5129, 0.4457, 0.7423], ["O", 0.3174, 0.4121, 0.4957], ["O", 0.263, 0.1386, 0.7299], ["Ga", 0.935, 0.8449, 0.5411], ["Ga", 0.0664, 0.5577, 0.919], ["O", 0.1384, 0.438, 0.7779], ["N", 0.7019, 0.6386, 0.5013], ["Hf", 0.5023, 0.8636, 0.6441], ["Hf", 0.8111, 0.4602, 0.7209], ["O", 0.3756, 0.4187, 0.7045], ["Ga", 0.7192, 0.9869, 0.7607], ["Hf", 0.8432, 0.093, 0.5395], ["N", 0.8174, 0.2606, 0.8912], ["Hf", 0.5386, 0.0233, 0.8525], ["Hf", 0.295, 0.5645, 0.5339], ["Ga", 0.6237, 0.5725, 0.6337], ["N", 0.3695, 0.4579, 0.9496], ["N", 0.9112, 0.1544, 0.8141], ["N", 0.2166, 0.0576, 0.9546], ["O", 0.6655, 0.6449, 0.8633], ["N", 0.2655, 0.4862, 0.854], ["O", 0.8475, 0.7273, 0.9062], ["Hf", 0.9688, 0.338, 0.9136], ["Hf", 0.3661, 0.4123, 0.6425], ["O", 0.8897, 0.9031, 0.6411], ["N", 0.2853, 0.8779, 0.5155], ["Ga", 0.1595, 0.3822, 0.8292], ["O", 0.0263, 0.9204, 0.8257], ["O", 0.4624, 0.8943, 0.8106], ["Hf", 0.8907, 0.2086, 0.6422], ["O", 0.4392, 0.6854, 0.8484], ["N", 0.7229, 0.1378, 0.7361], ["N", 0.0895, 0.9415, 0.6748], ["N", 0.0279, 0.1933, 0.9445], ["N", 0.7245, 0.1788, 0.6442], ["O", 0.1903, 0.6413, 0.5783], ["O", 0.6278, 0.1301, 0.4778], ["O", 0.969, 0.5203, 0.7092], ["O", 0.2475, 0.7662, 0.8852], ["O", 0.9511, 0.1314, 0.6909], ["Ga", 0.3026, 0.6726, 0.614], ["Hf", 0.0368, 0.023, 0.9217], ["O", 0.1492, 0.0918, 0.4817], ["N", 0.2452, 0.0022, 0.8104], ["O", 0.5105, 0.6643, 0.9324], ["Ga", 0.3756, 0.3315, 0.5402], ["O", 0.6627, 0.3821, 0.7134], ["N", 0.9113, 0.9672, 0.5084], ["O", 0.7531, 0.5271, 0.6604], ["O", 0.6564, 0.9111, 0.6148], ["N", 0.2205, 0.6232, 0.7253], ["O", 0.5139, 0.1467, 0.5922], ["N", 0.6147, 0.7249, 0.6493], ["Ga", 0.9262, 0.355, 0.543], ["N", 0.6883, 0.0568, 0.5562], ["O", 0.6357, 0.1414, 0.8793], ["Hf", 0.5475, 0.1486, 0.5321], ["O", 0.8797, 0.0214, 0.9019], ["Ga", 0.551, 0.7302, 0.883], ["O", 0.8686, 0.6492, 0.606], ["O", 0.7674, 0.4602, 0.8555], ["Hf", 0.6504, 0.3187, 0.8727], ["Ga", 0.6642, 0.9029, 0.5554], ["O", 0.7997, 0.8916, 0.9601], ["N", 0.6704, 0.1368, 0.9736], ["N", 0.2788, 0.2129, 0.5398], ["N", 0.3214, 0.8511, 0.9664], ["N", 0.1285, 0.4145, 0.9293], ["O", 0.073, 0.3002, 0.5367], ["Hf", 0.4008, 0.1136, 0.6345], ["O", 0.4398, 0.0324, 0.7458], ["Hf", 0.9656, 0.8233, 0.6953], ["O", 0.6253, 0.3393, 0.9349], ["O", 0.4146, 0.9329, 0.5974], ["N", 0.1293, 0.0851, 0.8783], ["Hf", 0.8828, 0.4693, 0.627], ["Ga", 0.276, 0.4115, 0.9068], ["N", 0.131, 0.6469, 0.9612], ["N", 0.2707, 0.8518, 0.7329], ["Hf", 0.0372, 0.6861, 0.5934], ["Ga", 0.7496, 0.2383, 0.9441], ["Hf", 0.078, 0.0686, 0.8177], ["Hf", 0.2987, 0.1378, 0.8506], ["Hf", 0.4343, 0.5263, 0.833], ["Hf", 0.0272, 0.9807, 0.6162], ["O", 0.8158, 0.4501, 0.573], ["O", 0.9134, 0.0913, 0.5928], ["N", 0.6577, 0.0509, 0.8083], ["Ga", 0.2582, 0.4739, 0.7417], ["O", 0.1949, 0.2355, 0.8196], ["Ga", 0.2915, 0.9958, 0.7571], ["Hf", 0.2529, 0.0432, 0.5232], ["Hf", 0.6492, 0.7224, 0.7128], ["O", 0.0513, 0.7145, 0.6597], ["O", 0.3748, 0.4715, 0.7784], ["O", 0.4291, 0.0552, 0.5104], ["N", 0.5176, 0.2685, 0.7531], ["N", 0.3345, 0.7764, 0.6527], ["Ga", 0.2007, 0.7737, 0.9383], ["N", 0.0156, 0.7819, 0.7506], ["O", 0.9221, 0.4839, 0.5116], ["Ga", 0.1991, 0.6397, 0.853], ["Hf", 0.8162, 0.5978, 0.5438], ["O", 0.0639, 0.0902, 0.7536], ["Ga", 0.1625, 0.7473, 0.7577], ["O", 0.7089, 0.2782, 0.8165], ["O", 0.8692, 0.9584, 0.7546], ["O", 0.0703, 0.8671, 0.9433], ["O", 0.5107, 0.4736, 0.6361], ["O", 0.0111, 0.3613, 0.8521], ["N", 0.3769, 0.9828, 0.8793], ["Hf", 0.7948, 0.0955, 0.8527], ["Hf", 0.7824, 0.8713, 0.9018], ["O", 0.2293, 0.7319, 0.8087], ["Hf", 0.9007, 0.1426, 0.7497], ["O", 0.8685, 0.3524, 0.671], ["Hf", 0.3639, 0.7098, 0.7092], ["Hf", 0.1116, 0.5608, 0.6788], ["Hf", 0.5643, 0.6612, 0.5353], ["O", 0.8067, 0.7614, 0.6886], ["Hf", 0.7871, 0.5805, 0.9006], ["Ga", 0.0383, 0.394, 0.739], ["O", 0.8395, 0.2442, 0.5153], ["Ga", 0.6466, 0.074, 0.6155], ["O", 0.9197, 0.5, 0.9235], ["O", 0.5716, 0.5125, 0.7947], ["O", 0.4459, 0.5814, 0.5057], ["O", 0.7905, 0.816, 0.5632], ["Hf", 0.5251, 0.4855, 0.9318], ["Ga", 0.515, 0.9052, 0.7573], ["Ga", 0.2377, 0.8874, 0.6761], ["O", 0.8328, 0.7021, 0.81], ["O", 0.6126, 0.8718, 0.8886], ["O", 0.2974, 0.2568, 0.6234], ["O", 0.1516, 0.4052, 0.7012], ["N", 0.0431, 0.8485, 0.5823], ["Ga", 0.4054, 0.8527, 0.5492], ["O", 0.4662, 0.2145, 0.6767], ["O", 0.3319, 0.4414, 0.5764], ["Hf", 0.8726, 0.334, 0.8172], ["N", 0.6565, 0.8508, 0.7517], ["Hf", 0.3178, 0.863, 0.8378], ["Hf", 0.1558, 0.2248, 0.5852], ["O", 0.1503, 0.0631, 0.5728], ["O", 0.2808, 0.0306, 0.6621], ["O", 0.451, 0.1509, 0.8329]]}, "definitions": "The barrier for holes is the channel's valence edge less the insulator's, and that for electrons is the insulator's conduction edge less the channel's. By our own rule, the glass's valence edge passes over one filled level for every 20 anions, which in oxides usually puts it 0.2 to 0.7 eV under the highest, and with nitrogen can put it further. Its conduction edge passes over up to as many empty levels that are spread over fewer than ten atoms.", "run_times": ["r²SCAN and HSE06 on the channel's crystal in our DFT code (8 atoms): 52 s on 16 vCPUs (AMD EPYC).", "melt, quench and vibrations of the glass with PET-MAD, 6 runs (110 atoms): 937 to 1,235 s each on 4 vCPUs (Intel Xeon).", "r²SCAN relaxation of the glass in our DFT code, 6 runs (110 atoms): 159 to 661 s each on 16 vCPUs (AMD EPYC, Intel Xeon).", "levels of the glass in our DFT code, once with HSE06 and twice with dielectric-dependent PBE0, 6 runs (110 atoms): 504 to 989 s each on 16 vCPUs (AMD EPYC, Intel Xeon).", "melt and quench of the insulator on the channel with PET-MAD, 10 runs (265 atoms): 1,214 to 2,891 s each on 16 vCPUs (AMD EPYC).", "r²SCAN relaxation of the stack in our DFT code, 10 runs (265 atoms): 368 to 1,745 s each on 16 vCPUs (AMD EPYC, Intel Xeon)."]}